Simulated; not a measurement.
{"formula": "FrLi2Bi", "space_group": "Pmmn", "property": "spin–orbit splittings at the band edges", "method": {"name": "r²SCAN with spin–orbit coupling", "program": "dft", "known_error": "In our tests on 11 semiconductors with no atom heavier than tellurium, r²SCAN's split-off energies were typically 5% under the measured ones (in Carrier and Wei, arXiv:cond-mat/0403409), while its gaps are usually too narrow, and its spin splittings have had only one test against measurement (Sakano et al., arXiv:1205.3005)."}, "notes": ["The bands, and so the gap, were made self-consistent with spin–orbit coupling, with no atom moved.", "The crystal has an inversion, which with time reversal keeps every level twofold, so no band's spins are split.", "Coordinates of k are in the reciprocal axes of the conventional cell.", "The remaining notes are on the crystal's structure and ground state.", "Nearly all the compounds of Fr from which the hull is built are copies of like elements' compounds, so a missing competing phase is likelier than usual.", "The ground state's two gaps alone don't show whether spin–orbit coupling has inverted the bands.", "Without spin–orbit coupling, the gap in r²SCAN+rVV10 of a compound of Pb, Bi or Po can be far wider than the real one, as it is in PbTe and Bi₂Te₃.", "With spin–orbit coupling a gap in r²SCAN+rVV10 is usually too narrow, unless the bands are inverted, so it needn't be nearer the real one than the gap without."], "caution": "Some of these results are doubtful; see the notes after them.", "values": {"r²SCAN_gap_without_the_coupling_eV": 0.51, "r²SCAN_gap_with_the_coupling_eV": 0.22, "valence_top_at": "zone-boundary point k = (0, 0, 0.5)", "conduction_bottom_at": "Γ", "valence_spin_splitting_meV": 0, "valence_spin_splitting_coefficient_α_eV_Å": 0, "conduction_spin_splitting_meV": 0, "conduction_spin_splitting_coefficient_α_eV_Å": 0}, "structure": {"origin_choice": 2, "cell": {"a": 4.899, "b": 7.618, "c": 7.24}, "sites": [["Fr", "2a", 0.25, 0.25, 0.0997], ["Li", "4e", 0.25, 0.0632, 0.5781], ["Bi", "2b", 0.25, 0.75, 0.3586]], "relaxed_in": "r²SCAN+rVV10", "starting_structure": "a guess, made by putting other elements into another crystal's structure, with its cell estimated from like compounds, by learned potentials and a fit to DFT's volumes"}, "ground_state": {"method": "r²SCAN+rVV10", "program": "dft", "energy_above_hull_meV_per_atom": 0, "magnetic_order": "none"}, "notes_on_the_results": {"notes": ["In so narrow a gap the coupling may have inverted the bands, which this calculation doesn't check.", "Without the coupling, neither edge is a threefold level that lies clear of the other bands, so no split-off energy is given."]}, "run_times": {"this_property": ["r²SCAN single point, 2 runs (8 atoms): 12 s (54 k-points) and 20 s (144 k-points) on 4 vCPUs (Intel Xeon).", "r²SCAN single point with band energies (8 atoms, 90 k-points, bands at 111 k-points): 6 s on 16 vCPUs (AMD EPYC).", "r²SCAN single point with band energies (8 atoms, 90 k-points, bands at 4 k-points): 16 s on 4 vCPUs (Intel Xeon).", "r²SCAN+SOC single point with band energies (8 atoms, 54 k-points, with a search for the band edges over many further k-points): 51 s on 16 vCPUs (AMD EPYC).", "Together these used 18 vCPU-minutes."]}}